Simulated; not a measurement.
{"formula": "Fe2TiO4", "space_group": "P2_1/c", "property": "a first look at the mean thermal expansion and, from orthorhombic up, each axis's", "method": {"name": "quasi-harmonic phonons in a learned potential, starting from the crystal as relaxed in r²SCAN+U (U = 2.5 eV on Fe and 1.4 eV on Ti)", "program": "the learned potential PET-OMat", "settings": {"potential": "PET-OMat"}, "run_in": "PET-OMat", "in_general": "The potential, not DFT, relaxes the crystal, whose phonons are calculated with it pulled and pushed. Grüneisen's relation gives the expansion, at the volume of 0 K. A potential's phonons can change erratically with strain. Which axis expands most is often wrong. The potential gives the forces and stresses. Our own scripts relax the crystal and take its compliance and force constants by finite differences, phonopy interpolates those, and the scripts sum over the modes.", "caveats": ["The real crystal is a cubic inverse spinel, with Ti and Fe mixed on the octahedral sites. This is an ordered model of it, in Imma, whose a and b axes lie at 45° to the cube's."]}, "structure": {"cell": {"a": 5.902, "b": 5.978, "c": 10.661, "beta": 123.46}, "sites": [["Fe", "2a", 0, 0, 0], ["Fe", "2b", 0.5, 0, 0], ["Fe", "4e", 0.1341, 0.0169, 0.3857], ["Ti", "4e", 0.4913, 0.7461, 0.741], ["O", "4e", 0.2739, 0.507, 0.7484], ["O", "4e", 0.277, 0.0075, 0.7523], ["O", "4e", 0.2804, 0.2269, 0.0291], ["O", "4e", 0.2796, 0.7394, 0.031]], "relaxed_in": "r²SCAN+U (U = 2.5 eV on Fe and 1.4 eV on Ti)", "starting_structure": "a guess, made by putting its elements into the structure of NiFe2O4 from the Materials Project"}, "values": {"mean_linear_thermal_expansion_at_300_K_by_a_learned_potential_in_10⁻⁶/K": null, "mean_linear_thermal_expansion_from_300_to_1000_K_by_a_learned_potential_in_10⁻⁶/K": null, "mean_Grüneisen_parameter_at_300_K_by_a_learned_potential": null, "thermal_pressure_coefficient_at_300_K_by_a_learned_potential_in_MPa/K": null, "Reuss_bulk_modulus_at_300_K_by_a_learned_potential_in_GPa": null, "heat_capacity_at_constant_pressure_at_300_K_by_a_learned_potential_in_J/(K·mol_of_atoms)": null, "thermal_expansion_along_a_at_300_K_by_a_learned_potential_in_10⁻⁶/K": null, "thermal_expansion_along_b_at_300_K_by_a_learned_potential_in_10⁻⁶/K": null, "thermal_expansion_along_c_at_300_K_by_a_learned_potential_in_10⁻⁶/K": null}, "notes_on_the_results": {"notes": ["Thermal expansion, quasi-harmonic to first order, in the learned potential PET-OMat, which learned PBE. The potential itself relaxed the crystal, to 11.65 Å³ per atom and space group Pnma, and every value here is for that structure, which DFT didn't relax. The expansion isn't settled, since some modes change so steeply with strain that the approximation fails by 300 K, as it does near a soft mode or in a very anharmonic crystal. Taken at face value it gives a mean linear coefficient of 24.5 × 10⁻⁶/K. The numbers that follow may be far off, and aren't counted as results. The phonons are on a dense mesh, with the crystal pulled and pushed a little. The axes are those of its cell in Pnma, with a = 6.09, b = 6.07 and c = 8.81 Å. The values along them are very unsure: the length of our pulls alone can part two equivalent directions by 10 × 10⁻⁶/K, as it did when hcp Zr was treated as orthorhombic. It leaves out electrons, spins, defects, melting and other changes of phase, and any anharmonicity beyond the modes' shift with strain. PET-OMat learned the oxides and fluorides of Fe with a Hubbard U. PET-OMat takes no spins as input, and learned mostly from parallel ones.", "Structure as PET-OMat, and not DFT, relaxed it: {\"group\": \"Pnma\", \"cell\": {\"a\": 6.092, \"b\": 6.074, \"c\": 8.814}, \"sites\": [[\"Fe\", \"4a\", 0, 0, 0], [\"Fe\", \"4c\", 0.0103, 0.25, 0.3843], [\"Ti\", \"4c\", 0.2279, 0.25, 0.7544], [\"O\", \"4c\", 0.2511, 0.25, 0.9701], [\"O\", \"4c\", 0.2718, 0.25, 0.5278], [\"O\", \"8d\", 0.0058, 0.0272, 0.7492]]} Neighbours: Fe1 has 6 O (2 at 2.07, 2 at 2.17 and 2 at 2.22 Å) [FeO₆ octahedron, angles 79 to 101°]. Fe2 has 4 O (2 at 2.03 and 2 at 2.06 Å) [FeO₄ tetrahedron, angles 102 to 113°]. Ti has 6 O (3 at 1.91, 1 at 2.01 and 2 at 2.17 Å) [TiO₆ octahedron, uneven bonds, angles 77 to 96°]. O1 has 1 Ti at 1.91 Å and 3 Fe (1 at 2.03 and 2 at 2.17 Å). O2 has 1 Ti at 2.01 Å and 3 Fe (1 at 2.03 and 2 at 2.07 Å). O3 has 2 Ti at 1.91 and 2.17 Å and 2 Fe at 2.06 and 2.22 Å. The shortest Fe–Ti distance is 2.99 Å, Fe–Fe 3.04 Å and Ti–Ti 3.05 Å.", "At 300 K the mean linear coefficient is 24.5 × 10⁻⁶/K: 41.7 along a, 23.6 along b and 8.3 along c. The mean coefficient is 18.3 at 100 K, 22.8 at 200 K and 25.3 at 400 K. By 500 K its length along an axis has changed by over 1.7%, beyond which this first-order theory isn't trusted. At face value, and if the crystal stays solid, it gives an average of 25.9 from 300 to 1000 K, which isn't counted as a result. The modes and the stiffness are kept as at 0 K, so a real crystal's coefficient usually rises further when hot.", "At 300 K the coefficient is the mean Grüneisen parameter, 3.32, times the heat capacity, 2.85 J/(K cm³), over three times the bulk modulus, 128.5 GPa by Reuss's bound, all at the volume that zero-point motion gives at 0 K. The first two multiply to the thermal pressure coefficient, by which the pressure rises at fixed volume: 9.46 MPa/K.", "The lowest third of the modes, at 135 cm⁻¹ on average and with 65% of their kinetic energy on Fe, have a Grüneisen parameter of 6.12, and add 18.0 × 10⁻⁶/K to the mean coefficient. For the middle third (301 cm⁻¹, 68% on O) those are 1.83 and 4.7, and for the highest (510 cm⁻¹, 87% on O) 0.99 and 1.9.", "If the cell were held, the thermal pressure would grow by 10.94 along a, 8.39 along b and 8.66 along c, in MPa/K. The compliances that turn that into strain, at the volume of 0 K, are S₁₁ = 6.60, S₂₂ = 9.18, S₃₃ = 12.0, S₁₂ = 0.25, S₁₃ = −3.77 and S₂₃ = −6.48 per TPa.", "Zero-point motion changes the static crystal's volume by +0.83%, and warming to 300 K by a further +1.79%. That takes the bulk modulus from the static crystal's 128.6 GPa to 124.8. The heat capacity at 300 K is 20.2 J/(K·mol of atoms) at constant volume, and 21.6 at constant pressure."]}, "run_times": {"this_calculation": ["The learned potential PET-OMat, relaxation (28 atoms): 11 s on 4 vCPUs (Intel Xeon).", "The learned potential PET-OMat, relaxation, and quasi-harmonic phonons in supercells (28-atom unit cell): 8.4 min on 4 vCPUs (Intel Xeon).", "Together these used 34 vCPU-minutes."]}}